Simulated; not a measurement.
{"formula": "Rb4Ag2SbP", "space_group": "Amm2", "property": "band gap", "method": {"name": "HSE06, without phonons or spin–orbit coupling, but for the values that name the coupling", "program": "dft", "known_error": "In our tests on 80 compounds of Cu or Ag, HSE06 missed the measured gap by 0.35 eV on average, and was usually too narrow."}, "notes": ["The change that spin–orbit coupling makes to the gap is from HSE06 made self-consistent with it."], "values": {"band_gap_eV": 1.83, "gap_type": "direct", "valence_top_at": "Γ", "conduction_bottom_at": "Γ", "least_direct_gap_eV": 1.83, "band_gap_with_spin_orbit_eV": 1.8, "least_direct_gap_with_spin_orbit_eV": 1.8}, "structure": {"cell": {"a": 6.299, "b": 10.586, "c": 8.095}, "sites": [["Rb", "4d", 0, 0.1638, 0], ["Rb", "4e", 0.5, 0.1758, 0.289], ["Ag", "4c", 0.2671, 0, 0.6694], ["Sb", "2a", 0, 0, 0.4103], ["P", "2b", 0.5, 0, 0.9102]], "relaxed_in": "r²SCAN+rVV10", "starting_structure": "a calculated one from the Open Quantum Materials Database"}, "ground_state": {"method": "r²SCAN+rVV10", "program": "dft", "energy_above_hull_meV_per_atom": 8, "band_gap_eV": 1.46, "band_gap_with_spin_orbit_eV": 1.44, "magnetic_order": "none"}, "run_times": {"this_property": ["HSE06 single point, 2 runs (8 atoms): 5 s (3×3×3 k-mesh) and 21 s (64 k-points) on 16 vCPUs.", "HSE06+SOC single point (8 atoms, 3×3×3 k-mesh): 76 s on 16 vCPUs (Intel Xeon).", "Together these used 27 vCPU-minutes."]}}